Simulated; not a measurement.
{"formula": "Mg2HgTe3", "space_group": "Cc", "property": "point defect", "of": {"defect": "interstitial H"}, "method": {"name": "HSE06 supercell at one k-point, with the atoms held where r²SCAN+rVV10 left them after a search in PBEsol, and corrected for its size", "program": "VASP 6.6.1, with our DFT code for the band gap and the permittivities, and pydefect 0.10.1 for the correction", "known_error": "Hydrogen's levels were 0.09 eV from measured ones on average in eight semiconductors."}, "notes": ["Charges from +1 to −1 were calculated, in a supercell of 48 atoms whose images lie 12.1 Å apart. There, at one mean-value k-point, away from Γ, VASP relaxed eleven defect structures with PBEsol, and then, with r²SCAN+rVV10, the best at each charge that the defect held. A relaxation stops, often at its first step in the second functional, once it is predicted to gain under 4 meV more in the first or 8 meV in the second, and that gain is counted. One that runs out of steps may have up to 50 meV left. The size correction (after Kumagai and Oba) uses a static permittivity of 10.3 to 11.1 by axis.", "Only its likeliest places were calculated, so a lower one may have been missed. Only the nearest neighbours are listed, so longer bonds may be left out.", "The remaining notes are on the crystal's structure and ground state.", "The gap in r²SCAN+rVV10 is typically 20 to 30% too narrow, by our tests.", "With spin–orbit coupling a gap in r²SCAN+rVV10 is usually too narrow, so it needn't be nearer the real one than the gap without."], "caution": "Some of these results are doubtful; see the notes after them.", "values": {"host_band_gap_eV": 2.08, "stable_charges": [1, -1], "transition_levels": [{"charges": "+1/-1", "above_valence_band_eV": 1.27, "below_conduction_band_eV": 0.8}]}, "structure": {"cell": {"a": 7.917, "b": 13.709, "c": 7.936, "beta": 109.59}, "sites": [["Mg", "4a", 0, 0.0827, 0], ["Mg", "4a", 0.0044, 0.2496, 0.5006], ["Hg", "4a", 0.0025, 0.4159, 0.9991], ["Te", "4a", 0.3739, 0.0854, 0.1207], ["Te", "4a", 0.3771, 0.253, 0.6286], ["Te", "4a", 0.3832, 0.4161, 0.128]], "relaxed_in": "r²SCAN+rVV10", "starting_structure": "a calculated one from the Alexandria database"}, "ground_state": {"method": "r²SCAN+rVV10", "program": "our DFT code", "energy_above_hull_meV_per_atom": 12, "magnetic_order": "none"}, "notes_on_the_results": {"notes": ["VASP then ran HSE06 on three of the defect's structures and on the perfect cell, with the atoms held. Those are the states that were stable in r²SCAN or might become so, and the hybrid hasn't tested any other charge. The valence-band top is the perfect cell's highest level, moved by r²SCAN's step from its k-point to the true top, and the gap of 2.1 eV is HSE06's by our DFT code. These values leave out spin–orbit coupling, which narrows the ground state's gap by 0.24 eV.", "As the Fermi level rises through the gap, the defect's charge goes from +1 to −1. (+1/−1) lies 1.27 eV above the valence-band top and 0.80 eV below the conduction-band bottom. It takes more than one electron at once (negative U), and there the charge 0 lies 0.61 eV higher.", "Counting from the valence-band top, the study from r²SCAN+rVV10's energies, in the same gap, has (+1/−1) at 1.17 eV.", "At a charge of +1, it has 1 Te at 1.69 Å, and one Hg atom has moved 0.7 Å away from it. At a charge of −1, it has 3 Mg at 2.00 to 2.05 Å, and 3 Mg atoms have moved 0.6 to 0.8 Å towards it.", "Not every starting structure settled in the search for a distortion that traps an electron at a charge of +1, so a lower state at a charge of 0 may have been missed."]}, "run_times": {"this_property": ["Our DFT code, r²SCAN single point, 2 runs (12 atoms): 13 s (3×3×3 k-mesh) and 30 s (96 k-points) on 4 vCPUs (AMD EPYC).", "Our DFT code, r²SCAN single point with band energies (12 atoms, 3×3×3 k-mesh, bands at 80 k-points): 18 s on 16 vCPUs (AMD EPYC).", "Our DFT code, r²SCAN single point with band energies, 4 runs (12 atoms): from 15 s (3×3×3 k-mesh, bands at 8 k-points) to 34 s (60 k-points, bands at 4 k-points) on 4 vCPUs (AMD EPYC), summing to 85 s.", "Our DFT code, HSE06 single point with band energies (12 atoms, 3×3×3 k-mesh, bands at 3 k-points): 2.5 min on 16 vCPUs (AMD EPYC).", "Our DFT code, r²SCAN DFPT Γ-point phonons, permittivity and Born charges with their ground state (12 atoms, 36 k-points, 6×6×6 k-mesh for the density and further k-points of its own for the field's response): 3.6 min on 16 vCPUs (AMD EPYC).", "pydefect, finite-size charge corrections, 20 runs: 2 to 3 s each on 4 vCPUs (AMD EPYC), summing to 57 s.", "Its runs, timed or not, include those on the perfect crystal, and the semilocal search for the defect's structures."]}}